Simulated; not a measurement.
{"formula": "SrV2F12", "space_group": "P-4m2", "property": "Seebeck coefficient against doping and temperature", "of": {"carriers": "electrons"}, "method": {"name": "Boltzmann equation at a constant relaxation time, on r²SCAN's bands with spin–orbit coupling and without rVV10", "program": "The DFT code and BoltzTraP2 26.3.1", "known_error": "In our only tests with gaps over 1 eV in r²SCAN, on three oxides and TiCoSb, whose gaps reach 2.2 eV, it fell short of all 14 measured coefficients, typically by a third. Our checks add no k-points between the lines that a note describes, so a value can occasionally be off by several times what they show, above all where many bands cross near an edge, as in a supercell."}, "notes": ["Each mass is that of one parabolic band with as many electrons and the same conductivity or Seebeck coefficient.", "While one sign of carrier conducts, the coefficient depends on how the relaxation time changes with energy, and not on its length. The second set of values has scattering in proportion to the density of states, which in doped crystals missed measurements by more, nearly always falling short, and sometimes had the wrong sign.", "Doping only moves the Fermi level in the static crystal's bands, which is crude at 10²¹ per cm³. Phonon drag and polarons are left out, and whether the crystal can be so doped or so heated isn't calculated.", "The remaining notes are on the crystal's structure and ground state.", "The gap of a halide in r²SCAN+rVV10 is typically 25 to 35% too narrow, by our tests."], "caution": "Some of these results are doubtful; see the notes after them.", "structure": {"cell": {"a": 5.224, "c": 8.033}, "sites": [["Sr", "1a", 0, 0, 0], ["V", "2g", 0, 0.5, 0.2717], ["F", "2g", 0, 0.5, 0.033], ["F", "2g", 0, 0.5, 0.4843], ["F", "8l", 0.2343, 0.2582, 0.2469]], "relaxed_in": "r²SCAN+rVV10", "starting_structure": "a calculated one, made by putting other elements into a structure from the Materials Project or the Crystallography Open Database and relaxing it with the learned potential PET-OMat"}, "values": {"net_doping_per_cm3": [1e+18, 1e+19, 1e+20, 1e+21], "seebeck_coefficient_microvolt_per_K": {"300 K": [-738, -540, -342, -157], "600 K": [-821, -622, -424, -229], "900 K": [-862, -664, -466, -268]}, "seebeck_coefficient_with_scattering_by_density_of_states_microvolt_per_K": {"300 K": [-686, -487, -289, -99], "600 K": [-768, -570, -372, -175], "900 K": [-817, -619, -421, -222]}, "seebeck_coefficient_by_axis_microvolt_per_K": {"a": {"300 K": [-737, -539, -342, -156], "600 K": [-817, -619, -420, -224], "900 K": [-858, -660, -461, -263]}, "c": {"300 K": [-1041, -843, -652, -475], "600 K": [-986, -788, -588, -383], "900 K": [-963, -765, -566, -365]}}, "conductivity_over_relaxation_time_1e18_per_ohm_m_s": {"300 K": [0.0039, 0.039, 0.39, 3.4], "600 K": [0.0021, 0.021, 0.21, 1.9], "900 K": [0.0013, 0.013, 0.13, 1.2]}, "conductivity_over_relaxation_time_by_axis_1e18_per_ohm_m_s": {"a": {"300 K": [0.0059, 0.059, 0.58, 5.1], "600 K": [0.0031, 0.031, 0.31, 2.8], "900 K": [0.0018, 0.018, 0.18, 1.7]}, "c": {"300 K": [3.7e-05, 0.00037, 0.0038, 0.052], "600 K": [0.00014, 0.0014, 0.014, 0.15], "900 K": [0.00016, 0.0016, 0.016, 0.16]}}, "fermi_level_above_the_conduction_band_bottom_eV": {"300 K": [-0.17, -0.11, -0.05, 0.03], "600 K": [-0.4, -0.28, -0.16, -0.04], "900 K": [-0.66, -0.48, -0.3, -0.12]}, "conductivity_mass_in_electron_masses": {"300 K": [7.2, 7.2, 7.2, 8.2], "600 K": [13, 13, 13, 15], "900 K": [22, 22, 22, 24]}, "seebeck_mass_in_electron_masses": {"300 K": [6.6, 6.6, 6.6, 6.5], "600 K": [6.3, 6.3, 6.3, 6.1], "900 K": [5.8, 5.8, 5.8, 5.6]}, "highest_power_factor_over_relaxation_time_1e10_W_per_m_K2_s": {"300 K": 8.5, "600 K": 10, "900 K": 8.5}, "doping_at_that_power_factor_per_cm3": {"300 K": 9e+20, "600 K": 1e+21, "900 K": 1e+21}, "seebeck_coefficient_at_that_power_factor_microvolt_per_K": {"300 K": -168, "600 K": -229, "900 K": -268}, "gap_of_these_bands_eV": 3.3}, "ground_state": {"method": "r²SCAN+rVV10", "program": "dft", "energy_above_hull_meV_per_atom": 55, "magnetic_order": "none"}, "notes_on_the_results": {"notes": ["The electrons are so heavy that they may hop rather than move in bands, which the calculation assumes.", "The bands have a gap of 3.30 eV, against a gap of 3.31 eV without spin–orbit coupling.", "Within 0.3 eV of their bottom, the conduction bands have minima at Z (one valley), at Γ (one valley, 0.04 eV higher), at M (one valley, 0.15 eV higher), at Γ (one valley, 0.15 eV higher) and further off at other points. Valleys with a barrier of under 15 meV between them count as one. Where two bands cross, the interpolation can make the crossing look like a valley.", "The sums count the calculated bands' states within 1.2 eV of the band edges, with BoltzTraP2's limit on the Fermi function's argument (fd._FD_XMAX) set to 60. For the second set, our script finds the mean squared velocity at each energy in bins of 0.005 meV, on up to eight randomly shifted k-meshes.", "BoltzTraP2 interpolated the bands from 110 k-points that symmetry leaves distinct, and misses further points near the edges by about 1 meV. The crystal's lattice planes lie up to 8.0 Å apart, so each k-point near a band edge was put on a line of 20 across the zone, at right angles to those planes. As a check, the sums were repeated with lines of half as many, and with a Fourier series that is smoother from one line to the next, each time with other random shifts. That changes the given tables of Seebeck coefficients and conductivities by 1% or less, with a coefficient's size taken as at least 86 μV/K and at most 500.", "The values without an axis are for grains of all orientations side by side. It can conduct under 5% as well along c as it does at best, so the coefficient there is of little use.", "The highest power factor is sought among the dopings of 10¹⁷ to 10²¹ per cm³ that give the coefficient the carriers' own sign, and leave the Fermi level within 0.5 eV of the gap. At 600 and 900 K it is still rising at one of those limits.", "The remaining notes are on the crystal's structure and ground state.", "The crystal lies 55 meV per atom above another structure of this formula, one built by analogy with a form of MgCr₂F₁₂, in space group P-1."]}, "run_times": {"this_property": ["r²SCAN single point, 2 runs (15 atoms): 8 s (36 k-points) and 22 s (245 k-points) on 4 vCPUs (AMD EPYC).", "r²SCAN single point with band energies, 2 runs (15 atoms, 36 k-points): 9 s (bands at 9 k-points) and 13 s (bands at 41 k-points) on 4 vCPUs (AMD EPYC).", "r²SCAN+SOC single point with band energies, 2 runs (15 atoms, 36 k-points): 11 s (bands at 30 k-points) and 12 s (bands at 40 k-points) on 16 vCPUs (AMD EPYC).", "r²SCAN+SOC single point with band energies (15 atoms, 36 k-points, bands at 86 k-points): 4.9 min on 4 vCPUs (Intel Xeon).", "BoltzTraP2, band interpolation and Boltzmann transport, 3 runs (15 atoms, 40 bands): from 40 s (60 irreducible k-points) to 51 s (110 irreducible k-points) on 4 vCPUs (AMD EPYC), summing to 2.3 min.", "BoltzTraP2, band interpolation and search for valleys (15 atoms, 40 bands, 30 irreducible k-points): 4 s on 4 vCPUs (AMD EPYC).", "Together these used 39 vCPU-minutes."]}}